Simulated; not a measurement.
{"formula": "Nb5Ga3", "space_group": "I4/mcm", "property": "relaxed structure and ground state", "method": {"name": "BEEF-vdW", "program": "VASP 6.6.1", "in_general": "The crystal is relaxed with density functional theory in VASP, a plane-wave PAW code, using BEEF-vdW, a nonlocal van der Waals functional that was trained on molecules, solids and surfaces, with spin. DFT starts from a learned potential's guess (PET-MAD or PET-OMat) where that lies near the starting structure, and from the starting structure too where the guess goes far. A few collinear magnetic orders are tried wherever a moment survives, and the relaxation keeps the starting symmetry unless such an order lowers it. All this is at 0 K, for perfectly ordered crystals, without zero-point energy, spin–orbit coupling or a Hubbard U. VASP gives the energies, forces and stresses, and our own optimiser moves the atoms and the cell, with the stress corrected for the finite cutoff."}, "values": {"volume_Å3_per_atom": 17.11, "density_g_per_cm3": 8.17, "formation_energy_eV_per_atom": -0.314, "band_gap_eV": 0.0, "magnetic_order": "none"}, "structure": {"cell": {"a": 10.373, "c": 5.089}, "sites": [["Nb", "4b", 0, 0.5, 0.25], ["Nb", "16k", 0.0761, 0.2216, 0], ["Ga", "4a", 0, 0, 0.25], ["Ga", "8h", 0.1655, 0.6655, 0]], "relaxed_in": "BEEF-vdW", "starting_structure": "a calculated one from the Alexandria database", "before_relaxation": {"space_group": "I4/mcm", "cell": {"a": 10.311, "c": 5.068}, "sites": [["Nb", "4b", 0, 0.5, 0.25], ["Nb", "16k", 0.0754, 0.2207, 0], ["Ga", "4a", 0, 0, 0.25], ["Ga", "8h", 0.1652, 0.6652, 0]]}}, "notes_on_the_results": {"notes": ["Relaxed Nb₅Ga₃: space group I4/mcm, 16 atoms in the primitive cell, 17.11 Å³ per atom, 8.17 g/cm³", "Neighbours: Nb1 has 10 Nb (2 at 2.54 and 8 at 3.25 Å) and 4 Ga at 2.74 Å. Nb2 has 6 Ga (3 at 2.74, 1 at 2.77 and 2 at 2.95 Å) and 9 Nb at 2.97 to 3.44 Å. Ga1 has 2 Ga at 2.54 Å and 8 Nb at 2.74 Å. Ga2 has 10 Nb (4 at 2.74, 2 at 2.77 and 4 at 2.95 Å).", "Formation energy: −0.314 eV per atom, from bcc Nb (space group Im-3m) and α-Ga (space group Cmce).", "Magnetism: no moments. No lower state came from starting with parallel spins.", "Band gap (BEEF-vdW): none, so it is a metal. The density of states at the Fermi level, averaged over about 0.1 eV, is 0.60 per eV per atom."]}, "run_times": {"this_calculation": ["The learned potential PET-MAD, first guess at the structure, which DFT may not use (16 atoms): 9 s on 4 vCPUs (Intel Xeon).", "VASP, BEEF-vdW single point, 4 runs (16 atoms): from 76 s (81 k-points, light settings) to 3.5 min (24 k-points, spin-polarised, light settings) on 32 vCPUs (AMD EPYC), summing to 10 min.", "The learned potential PET-OMat, finite-difference Hessian to precondition DFT's relaxation (16 atoms): 8 s on 4 vCPUs (Intel Xeon).", "VASP, BEEF-vdW relaxation (16 atoms, 81 k-points, 4 steps): 6.9 min on 32 vCPUs (AMD EPYC).", "VASP, BEEF-vdW single point with band energies (16 atoms, 160 k-points, bands at 67 k-points): 4.4 min on 32 vCPUs (Intel Xeon).", "Together these used 12 vCPU-hours."]}}